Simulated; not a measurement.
{"formula": "Th6Mn23", "space_group": "Fm-3m", "property": "optical response and colour of a metal", "method": {"name": "r²SCAN", "program": "dft", "known_error": "In our tests on 21 metals, its reflectance near 633 nm missed the measured one by 4 percentage points in the median, but by 19 to 28 in copper, TiN and AuAl₂, and in an earlier test by 38 in VN."}, "notes": ["The spectrum is that of independent particles, without local fields or spin–orbit coupling. The free electrons' damping isn't calculated, but taken as 0.1 eV. The transitions between bands are smeared by 0.1 eV, and their lifetimes, which would smooth peaks and dips, are left out.", "A reflectance is a flat surface's at normal incidence, and the colour is that of its mirror reflection in daylight. They and ε are means over polarisations. The film is free-standing and has that mean ε, and the sunlight is AM1.5G. The sphere is far smaller than the wavelength, and a value for a range is a mean over photon energy.", "These are the figures of the magnetic order that is given, and can change much with that order. The plasma energy and colour can be far off if the moments are false.", "The lowest plasmon is taken as the first energy at which ε₁ rises through zero with an ε₂ under 2, or under 5 if that zero is sharp. The strongest peak of energy loss can lie far higher. Over 8 eV ε₁ often grazes zero, so the plasmon can be many eV wide, and another zero could have counted. Its energy hasn't been tested against measurement.", "The remaining notes are on the crystal's structure and ground state.", "r²SCAN can give a metal moments that are too large, or that the real one lacks, and can choose the wrong order.", "r²SCAN's large moments on Mn made several metals' volumes over 5% too large in our tests."], "caution": "The crystal's structure or ground state is in some doubt; see the notes after the results.", "values": {"unscreened_plasma_energy_of_free_electrons_eV": 2.1, "lowest_plasmon_eV": 13.94, "interband_onset_eV": null, "reflectance_percent": {"450 nm": 54, "550 nm": 60, "633 nm": 61, "650 nm": 61}, "permittivity_at_633_nm": {"ε1": -5.2, "ε2": 24}, "interband_ε2": {"0.5 eV": 77, "0.75 eV": 59, "1 eV": 44, "1.25 eV": 38, "1.5 eV": 37, "2 eV": 24, "3 eV": 12, "5 eV": 8.5}, "plasmonic_quality_−ε1/ε2_at_633_nm": 0.21, "colour_CIELAB": {"L*": 82, "a*": -1, "b*": 6, "C*": 6}, "sunlight_absorbed_by_an_opaque_piece_percent": 39, "daylight_through_a_10_nm_film_percent": 21, "absorption_of_a_small_sphere_in_water_um2_per_um3": {"400 to 700 nm": 17, "700 to 1350 nm": 3.9}, "mean_interband_ε2_from_800_to_2500_nm": 49}, "structure": {"cell": {"a": 12.859}, "sites": [["Th", "24e", 0.3, 0, 0], ["Mn", "4a", 0, 0, 0], ["Mn", "24d", 0, 0.25, 0.25], ["Mn", "32f", 0.1202, 0.1202, 0.1202], ["Mn", "32f", 0.3226, 0.3226, 0.3226]], "relaxed_in": "r²SCAN", "starting_structure": "a measured one from the Crystallography Open Database"}, "ground_state": {"method": "r²SCAN", "program": "dft", "energy_above_hull_meV_per_atom": 0, "magnetic_order": "ferrimagnetic"}, "notes_on_the_results": {"notes": ["The mean ε₁ first rises through zero at 0.29 eV, but with an ε₂ of 99 that is too damped to count as a plasmon. The lowest zero that is sharp, or has little loss, is the plasmon at 13.94 eV.", "The mean ε₂ of the transitions between bands is already over 1 at 0.3 eV, the lowest energy that is looked at, so no onset is given. A clear window, in which it stays under 1 just above the plasmon, is looked for only where the plasmon lies under 5 eV.", "The absorption of a small sphere of it in water has no strong, clear peak between 0.5 and 5 eV, but rises to 63 μm² per μm³ by 5 eV. The sphere's plasmon needs ε₁ near −3.5 and a small ε₂.", "The remaining notes are on the crystal's structure and ground state.", "Its volume ends 8% larger than in the measured structure from which it began, which is beyond the usual error."]}, "run_times": {"this_property": ["r²SCAN single point with independent-particle optics (29 atoms, 6×6×6 k-mesh, 566 bands, k·p interpolation between the k-points, spin-polarised): 4.0 min on 16 vCPUs (AMD EPYC)."]}}